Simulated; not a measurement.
{"title": "Selective deposition: binding and first reactions of Si₃H₈ [trisilane] on amorphous SiO₂ with 4.1 OH per nm²", "notation": "A star marks what is bound to the surface. SiH₃ is silyl.", "series": [{"series": "Selective deposition: Si₃H₈ [trisilane] on each surface", "what_changes": "the surface"}, {"series": "Selective deposition: each precursor on amorphous SiO₂ with 4.1 OH per nm²", "what_changes": "the precursor"}], "method": {"slab": "The slab was cut from a glass that the learned potential PET-MAD-S 1.6 quenched from the melt, and that r²SCAN+rVV10 relaxed to zero stress. Its lower part is held, and the cut bonds there are capped with H or OH. That potential chose which silanols to condense, and annealed the top, and r²SCAN+rVV10 then chose among several forms. For this record DFT relaxed all but the 34 held atoms of the slab's 101 (Si₂₉H₁₂O₆₀), in a periodic cell of 12.05 by 12.04 Å at 91° (1.45 nm²) that is 32.5 Å high.", "dft": "Plane-wave PAW DFT, with a cutoff of 540 eV (around which the plane waves fade out), the Γ point alone, Gaussian smearing of 0.01 eV and a dipole correction. Each gas is one molecule in a box, at the same cutoff. Structures were converged on r²SCAN+rVV10's own forces, to 0.03 eV/Å unless a doubt says otherwise, by our optimiser, in which a learned potential only chooses the next point. Each energy is then a single point with a search for lower electronic states, magnetic ones included. The values in HSE06-D3(BJ), optB88-vdW, rev-vdW-DF2 and ωB97M-V are such single points on r²SCAN+rVV10's structures, and not those methods' own minima or saddles.", "search_for_poses": "Poses of the whole molecule were proposed by the learned potential PET-MAD-S 1.6.0 and another learned potential, from 240 starts and by brief heating. DFT relaxed 6 of the lowest. The bound state is the lowest that stayed whole, of those and of the reactions' own starts, and a lower one may exist.", "search_for_reactions": "The sorts of reaction were chosen by rule, from the molecule's groups and the face's sites. Each was searched with the potential PET-MAD (PET-MAD-S 1.6, learned from r²SCAN without spin), with D3(BJ) added, from many docked starts at a few sites of each kind and from the lowest poses, by climbing from half-made bonds and by driving them. A second search with a learned potential proposed further paths. DFT followed the likeliest paths of the likeliest sorts, going by their tops and by how firmly their products are held. A product is its own path's, and a lower one may lie at another site. A saddle has a negative curvature in DFT, and was followed down on both sides. No barrier was searched for between the gas, the bound state and a path's own start. A lower path, or another reaction altogether, may exist.", "warnings": "The optimiser's points go through the program's interface for dynamics, which can warn of a trajectory's energy whenever the search jumps to an unrelated structure. A real change of electronic state at a given structure shows against its single point, and is then listed as a doubt.", "states": "All of these are r²SCAN+rVV10's, unless a key names another method. An atom's number is its place in the cell, and a bonded neighbour is any atom within about 1.3 times the sum of the covalent radii, which at a saddle can be a mere contact. Energies count from the surface before the step, with any arriving gas far away. An imaginary wavenumber is from DFT's curvature along a direction that the optimiser's model gave, so its size is a lower limit. Bader's charges are left out where their basins were doubtful, and on a slab with covalent bonds between like atoms, where their signs can mislead. Löwdin's are on another scale, and are too positive by the electrons that their orbitals miss, as their mean shows. A slab's gap and edges are those of the whole thin slab at its k-points, surface states and underside included, so they aren't the material's own. Where a molecule has no bound empty level, its LUMO is a state of its box. The dipole is the whole cell's, and is positive where its positive end is on top. Lists of vibrations hold the other atoms still, and so can give a smaller imaginary one. Positions are those of the molecule and the atoms that hold it, with the vacuum along +z."}, "known_errors": ["This method's transition states missed our check against measurements: r²SCAN+rVV10 put 18 of 19, mostly of small molecules on silicon and metals, lower against the gas than experiments do, and was off by 0.38 eV on average (76% of their mean size, or 3.7 decades in a rate at 250 °C), and rev-vdW-DF2 by 0.30 eV (59%). A second check judged r²SCAN+rVV10's mean errors by pass marks that we fixed beforehand. Its measurements are mostly of small molecules, and its desorptions mostly of weakly bound ones, near 200 K. The 55 free-energy barriers to desorption from metals were 22% off, mostly too high, which passes, but is no better than guessing one value for all (rev-vdW-DF2 was 30% off, mostly too low, and misses). Without Au and Ag r²SCAN+rVV10's error is 32%, which would miss. The 31 on bare oxides and graphite were 18% off, which passes (rev-vdW-DF2 was 29% off, and misses). The 20 prefactors of desorption were 1.5 decades off, mostly too high, which only just passes, but is no better than guessing one value for all. The 16 free-energy barriers to a first reaction on metals were 26% off, mostly too low, which misses (rev-vdW-DF2 was 26% off, mostly too low, and misses). The 14 free-energy barriers to a layer's decomposition on metals were 51% off, mostly too high, which misses, and is no better than guessing one value for all (rev-vdW-DF2 was 50% off, and misses). The worst was four times too high, in a perfect layer that left its fragments no free site, and 3 more layers gave no value. The 10 chances that a precursor reacts at a collision were 4.2 decades off, too high in 8, which misses, and is no better than guessing one value for all (rev-vdW-DF2 was 4.0 decades off, too high in 8, and misses). About half of those references are our estimates from the dose that saturates a face, whereas the calculation is for its best site. The 12 chances that H₂ or CH₄ reacts at a collision with a metal were 1.6 decades off, too high in 12, which passes (rev-vdW-DF2 was 1.0 decades off, too high in 10, and passes). The 43 full layers' densities were 27% off, which misses. On metals the outcome was right for 42 of 43 molecules that react on heating, and 18 of 27 that leave whole, which misses. Another 5 of its slowest cases hadn't ended. No rate was checked for a precursor of Mo, Ru or Hf, on a native oxide, or for any precursor on a layer.", "In r²SCAN+rVV10, 39 bound states moved by 0.02 eV on average (1% of the binding), and by 0.2 eV at most. The tops of 34 fastest reactions moved by 0.11 eV (11% of the barrier): four were lower by 0.1 to 0.5 eV, and three were higher, the worst by 0.8 and 1.2 eV. Once a slower reaction's top fell by 0.5 eV, which made it the fastest. Both searches share their potentials and their rules for sites, so they can miss the same path.", "Outside the rates, energies are electronic ones, extrapolated to no smearing, with no zero-point, thermal or entropy terms and no spin–orbit coupling. They hold for this slab and coverage, and the slab's size wasn't varied for this case.", "The face is one ideal slab, without steps, defects or impurities other than any that its description names, and it carries one such molecule in each cell.", "These are calculated steps on ideal slabs, and no forecast of whether or where a film grows, even where the methods agree. A rule that we built on such steps called 22 of 50 published cases of selective deposition rightly (44%), where always saying “no selectivity” gets 25.", "The SiO₂ slab isn't in its lowest form. The values here count from the slab as it was prepared, unless they say otherwise."], "doubts": ["This is one patch of 1.5 nm² of one glass, whose sites differ from each other and from other patches'. It has strained small rings, and hollows about 5 Å deep."], "binding": {"value": {"quantity": "adsorption energy, which is negative where it binds. With its sign turned it's the barrier to desorption, if none lies in the way of adsorption", "eV": {"r²SCAN+rVV10": -0.65, "HSE06-D3(BJ)": -0.85, "optB88-vdW": -0.9, "rev-vdW-DF2": -0.64, "ωB97M-V": -0.73}, "agreement": "The slab's 5 methods with dispersion agree on the sign, and span 0.26 eV, or 40% of r²SCAN+rVV10's value."}, "relaxed_poses_above_the_lowest_in_r²SCAN+rVV10_eV": "0.00, 0.01, 0.02, 0.02, 0.03, 0.06. These are the relaxations' own energies, before any search for a lower magnetic state.", "held_by": "1 dihydrogen bond between its H and the face's H", "shortest_distances_Å": {"its H to the face's H": 1.86}, "states": {"the surface alone": {"bonded_neighbours_Å": {"O94": "H95 0.97, Si72 1.60", "H101": "O100 0.96"}, "loewdin_charges_e": {"O94": -0.76, "H101": 0.45, "mean of all atoms": 0.07}, "gap_eV": {"r²SCAN+rVV10": 6.22, "HSE06-D3(BJ)": 7.34}, "band_edges_from_the_vacuum_eV": {"r²SCAN+rVV10": {"highest_filled": -8.15, "lowest_empty": -1.93}, "HSE06-D3(BJ)": {"highest_filled": -9.09, "lowest_empty": -1.75}}, "dipole_e_Å": -0.49}, "the free molecule": {"bonded_neighbours_Å": {"Si102": "H103 1.49, H104 1.49, Si105 2.34, Si109 2.34", "H104": "Si102 1.49", "Si109": "H110 1.48, H111 1.48, H112 1.48, Si102 2.34"}, "loewdin_charges_e": {"Si102": 0.24, "H104": -0.06, "Si109": 0.4, "mean of all atoms": 0.05}, "homo_lumo_gap_eV": {"r²SCAN+rVV10": 6.35, "HSE06-D3(BJ)": 6.89}}, "the bound molecule": {"bonded_neighbours_Å": {"O94": "H95 0.97, Si72 1.60", "H101": "O100 0.96", "Si102": "H103 1.49, H104 1.49, Si105 2.34, Si109 2.34", "H104": "Si102 1.49", "Si109": "H112 1.48, H110 1.48, H111 1.49, Si102 2.34"}, "loewdin_charges_e": {"O94": -0.76, "H101": 0.43, "Si102": 0.22, "H104": -0.13, "Si109": 0.42, "mean of all atoms": 0.07}, "gap_eV": {"r²SCAN+rVV10": 5.33, "HSE06-D3(BJ)": 5.99}, "dipole_e_Å": -0.6}}, "vibrations": {"method": "r²SCAN+rVV10, harmonic, with imaginary wavenumbers written as negative", "moving_atoms": "H8Si3", "zero_point_energy_less_the_reactants_eV": 0.05, "wavenumbers_per_cm": [2246, 2242, 2230, 2227, 2210, 2185, 2178, 2160, 959, 935, 929, 928, 926, 870, 849, 705, 689, 612, 580, 464, 459, 440, 394, 370, 222, 166, 133, 107, 79, 67, 52, 48, 43]}, "positions_Å": "Si72 8.25 6.47 14.72; O94 7.13 7.43 15.35; H95 7.07 8.37 15.13; O100 -0.99 5.35 15.88; H101 -0.19 4.85 16.10; Si102 2.70 4.42 16.25; H103 2.23 4.50 17.66; H104 1.54 4.83 15.41; Si105 3.20 2.22 15.65; H106 1.94 1.44 15.46; H107 3.93 2.23 14.36; H108 4.01 1.54 16.69; Si109 4.51 5.85 15.82; H110 4.13 7.27 16.02; H111 4.93 5.62 14.42; H112 5.59 5.46 16.75"}, "reactions": [{"sort": "exchange of its H with the face's O–H", "equation": "O–H* + Si₃H₈ → O–SiH(SiH₃)₂* + H₂", "reacting_bonds": {"where_the_path's_search_began": "at an OH bonded to one Si, with the proton of a neighbour, an OH bonded to one Si", "bonds_to_form": ["H99–H104", "Si102–O96"], "bonds_to_break": ["O98–H99", "Si102–H104"], "pairs_that_the_search_drew_together": ["H97–O98"], "bonds_free_to_break_or_stay": ["O96–H97"]}, "outcome": "One saddle was found on the path.", "values": [{"quantity": "barrier, from the bound molecule to the highest saddle", "eV": {"r²SCAN+rVV10": 1.65, "HSE06-D3(BJ)": 1.78, "optB88-vdW": 1.69, "rev-vdW-DF2": 1.61, "ωB97M-V": 1.95}, "agreement": "The slab's 5 methods with dispersion span 0.34 eV, or 21% of r²SCAN+rVV10's value."}, {"quantity": "energy of the highest saddle, from the reactants apart", "eV": {"r²SCAN+rVV10": 1.0, "HSE06-D3(BJ)": 0.93, "optB88-vdW": 0.79, "rev-vdW-DF2": 0.97, "ωB97M-V": 1.21}, "agreement": "The slab's 5 methods with dispersion agree on the sign, and span 0.42 eV, or 42% of r²SCAN+rVV10's value."}, {"quantity": "reaction energy with all the products on the surface, from the reactants apart", "eV": {"r²SCAN+rVV10": -0.99, "HSE06-D3(BJ)": -1.09, "optB88-vdW": -1.3, "rev-vdW-DF2": -1.02, "ωB97M-V": -1.07}, "agreement": "The slab's 5 methods with dispersion agree on the sign, and span 0.31 eV, or 31% of r²SCAN+rVV10's value."}, {"quantity": "reaction energy with the by-product in the gas, from the reactants apart", "eV": {"r²SCAN+rVV10": -0.95, "HSE06-D3(BJ)": -1.02, "optB88-vdW": -1.23, "rev-vdW-DF2": -0.97, "ωB97M-V": -1.02}, "agreement": "The slab's 5 methods with dispersion agree on the sign, and span 0.28 eV, or 29% of r²SCAN+rVV10's value."}, {"quantity": "desorption energy of the by-product, which includes the surface's relaxation afterwards, with no barrier searched for", "eV": {"r²SCAN+rVV10": 0.04, "HSE06-D3(BJ)": 0.06, "optB88-vdW": 0.07, "rev-vdW-DF2": 0.05, "ωB97M-V": 0.05}, "agreement": "The slab's 5 methods with dispersion agree on the sign, and span 0.03 eV, about a value near zero."}], "states": [{"state": "the path's start", "is": "a minimum", "energy_eV": -0.4, "lengths_Å": {"H99–H104": 4.87, "Si102–O96": 3.18, "O98–H99": 0.96, "Si102–H104": 1.48, "H97–O98": 1.77, "O96–H97": 0.97}, "bonded_neighbours_Å": {"O96": "H97 0.97, Si72 1.61", "H97": "O96 0.97", "O98": "H99 0.96, Si74 1.63", "H99": "O98 0.96", "Si102": "H104 1.48, H103 1.49, Si109 2.34, Si105 2.34", "H104": "Si102 1.48"}, "loewdin_charges_e": {"O96": -0.77, "H97": 0.41, "O98": -0.75, "H99": 0.45, "Si102": 0.24, "H104": -0.04, "mean of all atoms": 0.07}, "gap_eV": {"r²SCAN+rVV10": 5.29, "HSE06-D3(BJ)": 5.93}, "dipole_e_Å": -0.31}, {"state": "the saddle", "is": "a saddle", "energy_eV": 1.0, "lengths_Å": {"H99–H104": 1.04, "Si102–O96": 1.82, "O98–H99": 1.18, "Si102–H104": 1.75, "H97–O98": 1.38, "O96–H97": 1.08}, "angles_deg": {"O98–H99–H104": 160, "Si102–H104–H99": 118, "H104–Si102–O96": 81, "H97–O96–Si102": 110}, "imaginary_wavenumber_per_cm": 1019, "bonded_neighbours_Å": {"O96": "H97 1.08, Si72 1.68, Si102 1.82", "H97": "O96 1.08", "O98": "H99 1.18, Si74 1.61", "H99": "O98 1.18", "Si102": "H103 1.53, H104 1.75, O96 1.82, Si105 2.33, Si109 2.34", "H104": "Si102 1.75"}, "loewdin_charges_e": {"O96": -0.71, "H97": 0.4, "O98": -0.76, "H99": 0.29, "Si102": 0.54, "H104": -0.2, "mean of all atoms": 0.07}, "gap_eV": {"r²SCAN+rVV10": 4.34, "HSE06-D3(BJ)": 5.01}, "dipole_e_Å": -0.57}, {"state": "the path's end", "is": "a minimum", "energy_eV": -0.99, "lengths_Å": {"H99–H104": 0.74, "Si102–O96": 1.67, "O98–H99": 2.78, "Si102–H104": 4.18, "H97–O98": 0.97, "O96–H97": 1.86}, "bonded_neighbours_Å": {"O96": "Si72 1.63, Si102 1.67", "H97": "O98 0.97", "O98": "H97 0.97, Si74 1.60", "H99": "H104 0.74", "Si102": "H103 1.49, O96 1.67, Si109 2.34, Si105 2.34", "H104": "H99 0.74"}, "loewdin_charges_e": {"O96": -0.81, "H97": 0.41, "O98": -0.76, "H99": 0.03, "Si102": 0.66, "H104": 0.04, "mean of all atoms": 0.07}, "gap_eV": {"r²SCAN+rVV10": 5.14, "HSE06-D3(BJ)": 5.86}, "dipole_e_Å": -0.43}, {"state": "the surface after the step", "is": "a minimum", "lengths_Å": {"Si102–O96": 1.67, "H97–O98": 0.97, "O96–H97": 1.87}, "bonded_neighbours_Å": {"O96": "Si72 1.63, Si102 1.67", "H97": "O98 0.97", "O98": "H97 0.97, Si74 1.60", "Si102": "H103 1.49, O96 1.67, Si109 2.34, Si105 2.34"}, "loewdin_charges_e": {"O96": -0.81, "H97": 0.41, "O98": -0.76, "Si102": 0.66, "mean of all atoms": 0.07}, "gap_eV": {"r²SCAN+rVV10": 5.14, "HSE06-D3(BJ)": 5.85}, "band_edges_from_the_vacuum_eV": {"r²SCAN+rVV10": {"highest_filled": -7.05, "lowest_empty": -1.91}, "HSE06-D3(BJ)": {"highest_filled": -7.52, "lowest_empty": -1.67}}, "dipole_e_Å": -0.43}, {"state": "the leaving gas", "is": "a molecule of H₂", "lengths_Å": {"H99–H104": 0.74}, "bonded_neighbours_Å": {"H99": "H104 0.74", "H104": "H99 0.74"}, "loewdin_charges_e": {"H99": 0.04, "H104": 0.04, "mean of all atoms": 0.04}, "homo_lumo_gap_eV": {"r²SCAN+rVV10": 10.91, "HSE06-D3(BJ)": 11.49}}], "vibrations_at_its_top": {"method": "r²SCAN+rVV10, harmonic, with imaginary wavenumbers written as negative", "moving_atoms": "H10O2Si3", "zero_point_energy_less_the_reactants_eV": -0.12, "wavenumbers_per_cm": [2229, 2216, 2209, 2206, 2191, 2177, 1971, 1899, 1729, 1637, 1339, 1263, 1068, 1016, 979, 936, 935, 934, 927, 882, 870, 819, 767, 742, 658, 610, 559, 524, 501, 448, 437, 389, 345, 291, 275, 206, 200, 148, 115, 97, 70, 65, 40, 26, -1016]}, "positions_Å": {"the saddle": "Si72 8.37 6.40 14.72; Si74 7.42 1.92 14.85; O96 7.44 5.36 15.66; H97 7.70 4.32 15.77; O98 7.53 2.98 16.06; H99 6.61 3.46 16.62; Si102 5.66 5.59 15.98; H103 5.73 6.84 15.10; H104 5.96 4.18 16.98; Si105 4.18 4.32 14.69; H106 2.82 4.78 15.06; H107 4.38 4.54 13.24; H108 4.24 2.86 14.98; Si109 4.72 6.50 17.91; H110 3.83 7.64 17.56; H111 5.79 7.00 18.82; H112 3.93 5.47 18.63", "the surface after the step": "Si72 8.39 6.49 14.70; Si74 7.41 1.93 14.84; O96 7.34 5.70 15.66; H97 7.55 3.87 15.95; O98 7.48 2.91 16.11; Si102 5.73 6.01 15.99; H103 5.42 7.40 15.54; Si105 4.33 4.55 14.81; H106 2.95 4.94 15.21; H107 4.48 4.69 13.34; H108 4.53 3.13 15.21; Si109 5.37 5.84 18.30; H110 3.94 6.14 18.55; H111 6.22 6.80 19.04; H112 5.66 4.46 18.75"}}, {"sort": "exchange of its SiH₃ with the face's O–H", "equation": "O–H* + Si₃H₈ → O–SiH₂(SiH₃)* + SiH₄", "reacting_bonds": {"where_the_path's_search_began": "at an OH bonded to one Si, with that group's own hydrogen", "bonds_to_form": ["H93–Si109", "Si102–O92"], "bonds_to_break": ["O92–H93", "Si102–Si109"]}, "outcome": "One saddle was found on the path.", "values": [{"quantity": "barrier, from the bound molecule to the highest saddle", "eV": {"r²SCAN+rVV10": 1.85, "HSE06-D3(BJ)": 1.92, "optB88-vdW": 1.92, "rev-vdW-DF2": 1.81, "ωB97M-V": 1.99}, "agreement": "The slab's 5 methods with dispersion span 0.18 eV, or 10% of r²SCAN+rVV10's value."}, {"quantity": "energy of the highest saddle, from the reactants apart", "eV": {"r²SCAN+rVV10": 1.2, "HSE06-D3(BJ)": 1.07, "optB88-vdW": 1.02, "rev-vdW-DF2": 1.17, "ωB97M-V": 1.25}, "agreement": "The slab's 5 methods with dispersion agree on the sign, and span 0.23 eV, or 19% of r²SCAN+rVV10's value."}, {"quantity": "reaction energy with all the products on the surface, from the reactants apart", "eV": {"r²SCAN+rVV10": -1.24, "HSE06-D3(BJ)": -1.31, "optB88-vdW": -1.45, "rev-vdW-DF2": -1.19, "ωB97M-V": -1.39}, "agreement": "The slab's 5 methods with dispersion agree on the sign, and span 0.26 eV, or 21% of r²SCAN+rVV10's value."}, {"quantity": "reaction energy with the by-product in the gas, from the reactants apart", "eV": {"r²SCAN+rVV10": -1.09, "HSE06-D3(BJ)": -1.13, "optB88-vdW": -1.27, "rev-vdW-DF2": -1.08, "ωB97M-V": -1.22}, "agreement": "The slab's 5 methods with dispersion agree on the sign, and span 0.19 eV, or 17% of r²SCAN+rVV10's value."}, {"quantity": "desorption energy of the by-product, which includes the surface's relaxation afterwards, with no barrier searched for", "eV": {"r²SCAN+rVV10": 0.15, "HSE06-D3(BJ)": 0.18, "optB88-vdW": 0.18, "rev-vdW-DF2": 0.11, "ωB97M-V": 0.17}, "agreement": "The slab's 5 methods with dispersion agree on the sign, and span 0.07 eV, or 47% of r²SCAN+rVV10's value."}], "states": [{"state": "the saddle", "is": "a saddle", "energy_eV": 1.2, "lengths_Å": {"H93–Si109": 2.13, "Si102–O92": 1.84, "O92–H93": 1.04, "Si102–Si109": 2.78}, "angles_deg": {"O92–H93–Si109": 140, "Si102–Si109–H93": 50, "H93–O92–Si102": 92, "Si109–Si102–O92": 78}, "imaginary_wavenumber_per_cm": 374, "bonded_neighbours_Å": {"O92": "H93 1.04, Si71 1.68, Si102 1.84", "H93": "O92 1.04", "Si102": "H103 1.48, H104 1.51, O92 1.84, Si105 2.34, Si109 2.78", "Si109": "H112 1.49, H110 1.50, H111 1.51, Si102 2.78"}, "loewdin_charges_e": {"O92": -0.7, "H93": 0.35, "Si102": 0.59, "Si109": 0.11, "mean of all atoms": 0.07}, "gap_eV": {"r²SCAN+rVV10": 3.71, "HSE06-D3(BJ)": 4.26}, "dipole_e_Å": -0.86}, {"state": "the path's end", "is": "a minimum", "energy_eV": -1.24, "lengths_Å": {"H93–Si109": 1.49, "Si102–O92": 1.65, "O92–H93": 3.0, "Si102–Si109": 4.28}, "bonded_neighbours_Å": {"O92": "Si71 1.60, Si102 1.65", "H93": "Si109 1.49", "Si102": "H103 1.48, H104 1.49, O92 1.65, Si105 2.36", "Si109": "H110 1.48, H112 1.48, H111 1.48, H93 1.49"}, "loewdin_charges_e": {"O92": -0.82, "H93": -0.12, "Si102": 0.84, "Si109": 0.55, "mean of all atoms": 0.07}, "gap_eV": {"r²SCAN+rVV10": 5.6, "HSE06-D3(BJ)": 6.36}, "dipole_e_Å": -0.52}, {"state": "the surface after the step", "is": "a minimum", "lengths_Å": {"Si102–O92": 1.64}, "bonded_neighbours_Å": {"O92": "Si71 1.60, Si102 1.64", "Si102": "H103 1.48, H104 1.49, O92 1.64, Si105 2.35"}, "loewdin_charges_e": {"O92": -0.82, "Si102": 0.85, "mean of all atoms": 0.07}, "gap_eV": {"r²SCAN+rVV10": 5.59, "HSE06-D3(BJ)": 6.35}, "band_edges_from_the_vacuum_eV": {"r²SCAN+rVV10": {"highest_filled": -7.6, "lowest_empty": -2.0}, "HSE06-D3(BJ)": {"highest_filled": -8.12, "lowest_empty": -1.77}}, "dipole_e_Å": -0.55}]}], "rates": {"about": "Rates are by transition-state theory, from each named method's energies on r²SCAN+rVV10's structures, with a value for each temperature. The spread is the range of the methods' logarithms. rev-vdW-DF2 and optB88-vdW are close kin, so their agreement shows little. Gases are ideal, with their translation, rigid rotation, symmetry number and spin. Calculated vibrations are r²SCAN+rVV10's harmonic ones, of the whole molecule and of the surface's light atoms that it engages. A small imaginary one counts as real, and any under 50 cm⁻¹ is raised to that. Estimated vibrations come from a rule of ours, which turns a gas's rigid motions into soft vibrations and is fitted to calculated ones, so their prefactors are only typical ones. On 919 calculated states, most of them outside that fit, it misses the free energy's thermal part by 12% on average (about 13-fold in a rate at 280 °C), and by far more with bulky ligands, so it's shifted to match a like calculated state where there is one. Every site is taken to cover 0.2 nm², to match the calculated one, to ignore its neighbours and to trap each molecule that strikes it while it's empty. Desorption follows from that by detailed balance. “At once” marks a constant over kT/h, about 10¹³ s⁻¹, where this theory fails and no spread is given. A reaction's rate is how fast an unreacted site is converted for good, if that were its only reaction. A product can fall back until its by-product leaves, or until a further step uses it up, which is assumed to take a second. Only the time that a site spends unreacted is counted, so a rate can exceed that step's. The rate includes the wait for a molecule, so it can't exceed the collisions, and methods that all reach that limit may still differ on the barrier. Tunnelling, other conformers and a weakly bound molecule's free gliding are left out, so the spread isn't the whole error. These are single steps on an ideal face, and not rates of growth.", "celsius": [150, 250, 350, 450], "gas_pressure_Pa": 10, "log10_collisions_with_a_site_per_second": [4.4, 4.4, 4.3, 4.3], "the_whole_molecule": {"vibrations": "calculated", "entropy_of_adsorption_J_per_mol_K_at_250_C_and_1_bar": -172, "desorption": {"log10_prefactor_per_second_at_250_C": 17.1, "arrhenius_activation_energy_eV_at_250_C": {"r²SCAN+rVV10": 0.53, "rev-vdW-DF2": 0.52, "optB88-vdW": 0.78, "HSE06-D3(BJ)": 0.73, "ωB97M-V": 0.62}, "log10_rate_constant_per_second": {"r²SCAN+rVV10": [10.8, 12.0, 12.8, "at once"], "rev-vdW-DF2": [10.9, 12.1, 12.9, "at once"], "optB88-vdW": [7.8, 9.6, 10.8, 11.6], "HSE06-D3(BJ)": [8.4, 10.1, 11.2, 12.0], "ωB97M-V": [9.7, 11.2, 12.1, 12.8], "spread": [3.1, 2.5, 2.1, null]}}, "log10_share_of_sites_taken_if_it_did_not_react": {"r²SCAN+rVV10": [-6.3, -7.6, -8.5, -9.1], "rev-vdW-DF2": [-6.5, -7.8, -8.6, -9.2], "optB88-vdW": [-3.4, -5.2, -6.5, -7.3], "HSE06-D3(BJ)": [-4.0, -5.7, -6.9, -7.7], "ωB97M-V": [-5.3, -6.8, -7.8, -8.5], "spread": [3.1, 2.6, 2.1, 1.9]}}, "reactions": [{"equation": "O–H* + Si₃H₈ → O–SiH(SiH₃)₂* + H₂", "vibrations": "calculated", "over_its_transition_state_from_the_bound_molecule": {"log10_prefactor_per_second_at_250_C": 11.8, "arrhenius_activation_energy_eV_at_250_C": {"r²SCAN+rVV10": 1.46, "rev-vdW-DF2": 1.41, "optB88-vdW": 1.5, "HSE06-D3(BJ)": 1.58, "ωB97M-V": 1.75}, "log10_rate_constant_per_second": {"r²SCAN+rVV10": [-5.6, -2.3, 0.0, 1.6], "rev-vdW-DF2": [-5.0, -1.8, 0.3, 1.9], "optB88-vdW": [-6.1, -2.7, -0.4, 1.3], "HSE06-D3(BJ)": [-7.1, -3.5, -1.0, 0.7], "ωB97M-V": [-9.1, -5.1, -2.4, -0.4], "spread": [4.1, 3.3, 2.7, 2.3]}}, "log10_reverse_rate_constant_per_second": {"r²SCAN+rVV10": [-13.8, -9.5, -6.6, -4.5], "rev-vdW-DF2": [-13.7, -9.4, -6.5, -4.4], "optB88-vdW": [-15.0, -10.4, -7.3, -5.1], "HSE06-D3(BJ)": [-14.0, -9.6, -6.7, -4.6], "ωB97M-V": [-17.2, -12.2, -8.9, -6.4], "spread": [3.5, 2.8, 2.4, 2.0]}, "desorption_of_its_by_product": {"log10_prefactor_per_second_at_250_C": 12.1, "log10_rate_constant_per_second": {"r²SCAN+rVV10": [12.6, 12.5, 12.5, 12.4], "rev-vdW-DF2": [12.6, 12.5, 12.4, 12.3], "optB88-vdW": [12.3, 12.3, 12.3, 12.2], "HSE06-D3(BJ)": [12.4, 12.3, 12.3, 12.2], "ωB97M-V": [12.5, 12.4, 12.4, 12.3], "spread": [0.3, 0.2, 0.2, 0.2]}}, "log10_chance_that_a_colliding_molecule_reacts_before_it_leaves": {"r²SCAN+rVV10": [-16.4, -14.3, -12.8, -11.8], "rev-vdW-DF2": [-16.0, -14.0, -12.6, -11.5], "optB88-vdW": [-13.9, -12.3, -11.2, -10.3], "HSE06-D3(BJ)": [-15.5, -13.6, -12.2, -11.2], "ωB97M-V": [-18.8, -16.3, -14.5, -13.2], "spread": [4.9, 4.0, 3.3, 2.9]}, "log10_rate_per_site_per_second_if_it_were_the_only_reaction": {"r²SCAN+rVV10": [-11.9, -9.9, -8.5, -7.5], "rev-vdW-DF2": [-11.5, -9.6, -8.2, -7.2], "optB88-vdW": [-9.5, -7.9, -6.8, -6.0], "HSE06-D3(BJ)": [-11.0, -9.2, -7.9, -6.9], "ωB97M-V": [-14.4, -11.9, -10.2, -8.9], "spread": [4.9, 4.0, 3.4, 2.9]}}, {"equation": "O–H* + Si₃H₈ → O–SiH₂(SiH₃)* + SiH₄", "vibrations": "calculated and estimated", "over_its_transition_state_from_the_bound_molecule": {"log10_prefactor_per_second_at_250_C": 11.7, "log10_rate_constant_per_second": {"r²SCAN+rVV10": [-9.2, -5.2, -2.5, -0.5], "rev-vdW-DF2": [-8.7, -4.8, -2.1, -0.2], "optB88-vdW": [-10.1, -5.9, -3.1, -1.0], "HSE06-D3(BJ)": [-10.1, -5.9, -3.1, -1.0], "ωB97M-V": [-10.9, -6.6, -3.6, -1.5], "spread": [2.2, 1.8, 1.5, 1.3]}}, "log10_rate_per_site_per_second_if_it_were_the_only_reaction": {"r²SCAN+rVV10": [-15.5, -12.8, -11.0, -9.6], "rev-vdW-DF2": [-15.2, -12.5, -10.7, -9.4], "optB88-vdW": [-13.4, -11.1, -9.5, -8.4], "HSE06-D3(BJ)": [-14.1, -11.6, -10.0, -8.7], "ωB97M-V": [-16.2, -13.4, -11.4, -10.0], "spread": [2.8, 2.3, 1.9, 1.6]}}]}, "run_times": ["placing of the adsorbate's starts, by geometry alone: 3 s on 4 vCPUs (AMD EPYC).", "relaxations with a learned potential, and not DFT, 2 runs (112 atoms): 1 to 39 s each on one shared H100.", "anneals by molecular dynamics, and relaxations with a learned potential, and not DFT, 3 runs (107 to 112 atoms): 20 to 78 s each on one shared H100.", "search for poses with the learned potential PET-MAD-S 1.6.0 and D3 (112 atoms): 1,846 s on 16 vCPUs (AMD EPYC).", "r²SCAN+rVV10 relaxation, with the learned potential PET-MAD choosing the steps, 13 runs (101 to 112 atoms): 36 to 175 s each on 16 vCPUs (AMD EPYC, Intel Xeon).", "r²SCAN+rVV10 single point, with a search for lower electronic states, 14 runs (101 to 112 atoms): 47 to 171 s each on 16 vCPUs (AMD EPYC, Intel Xeon).", "r²SCAN+rVV10 relaxation of a molecule in the DFT code, with the learned potential PET-MAD choosing the steps, 3 runs (2 to 11 atoms): 7 to 42 s each on 8 vCPUs (AMD EPYC, Intel Xeon).", "r²SCAN+rVV10 single point of a molecule in the DFT code, with a search for lower electronic states, 3 runs (2 to 11 atoms): 48 to 65 s each on 8 vCPUs (Intel Xeon).", "search for the step's paths with the learned potential PET-MAD and D3(BJ), 2 runs (112 atoms): 3,173 to 5,888 s each on 16 vCPUs (AMD EPYC).", "first guesses at the step's saddles with the learned potential PET-MAD and D3(BJ), 2 runs (112 atoms): 408 to 589 s each on 16 vCPUs (AMD EPYC).", "searches for saddles and their ends with a learned potential, and not DFT, 6 runs (112 atoms): 17 to 216 s each on one shared H100.", "turning groups about their bonds, with no energies, 2 runs: 3 s each on 4 vCPUs (Intel Xeon).", "checks of the proposed structures with the learned potential PET-MAD and D3(BJ), 2 runs (112 atoms): 392 to 400 s each on 8 vCPUs (AMD EPYC).", "r²SCAN+rVV10 search for saddles and their ends in the DFT code, with the learned potential PET-MAD choosing the steps, 2 runs (112 atoms): 1,027 to 2,225 s each on 32 vCPUs (Intel Xeon).", "rev-vdW-DF2 single point of a molecule in the DFT code, with a search for lower electronic states, 3 runs (2 to 11 atoms): 19 to 36 s each on 8 vCPUs (AMD EPYC, Intel Xeon).", "optB88-vdW single point of a molecule in the DFT code, with a search for lower electronic states, 3 runs (2 to 11 atoms): 19 to 33 s each on 8 vCPUs (AMD EPYC, Intel Xeon).", "HSE06-D3(BJ) single point of a molecule in the DFT code, with a search for lower electronic states, 3 runs (2 to 11 atoms): 21 to 37 s each on 8 vCPUs (AMD EPYC, Intel Xeon).", "ωB97M-V single point of a molecule in the DFT code, with a search for lower electronic states, 3 runs (2 to 11 atoms): 92 to 195 s each on 8 vCPUs (Intel Xeon).", "rev-vdW-DF2 single point, with a search for lower electronic states, 2 runs (101 to 112 atoms): 30 to 110 s each on 16 vCPUs (AMD EPYC, Intel Xeon).", "optB88-vdW single point, with a search for lower electronic states, 2 runs (101 to 112 atoms): 29 to 59 s each on 16 vCPUs (AMD EPYC, Intel Xeon).", "HSE06-D3(BJ) single point, with a search for lower electronic states (101 atoms): 13 s on one H200.", "ωB97M-V single point, with a search for lower electronic states (101 atoms): 31 s on one H200.", "rev-vdW-DF2 single points on 4 structures in the DFT code, with a search for lower electronic states, 2 runs (112 atoms): 142 to 393 s each on 16 vCPUs (AMD EPYC, Intel Xeon).", "optB88-vdW single points on 4 structures in the DFT code, with a search for lower electronic states, 2 runs (112 atoms): 155 to 433 s each on 16 vCPUs (AMD EPYC, Intel Xeon).", "HSE06-D3(BJ) single points on 4 structures in the DFT code, with a search for lower electronic states, 2 runs (112 atoms): 747 to 834 s each on 16 vCPUs (AMD EPYC).", "ωB97M-V single points on 4 structures in the DFT code, with a search for lower electronic states, 2 runs (112 atoms): 4,365 to 5,939 s each on 16 vCPUs (Intel Xeon).", "r²SCAN+rVV10 force constants by finite differences in the DFT code, 9 runs (101 to 112 atoms): 151 to 2,775 s each on 16 vCPUs (AMD EPYC, Intel Xeon).", "r²SCAN+rVV10 force constants by finite differences in the DFT code, 2 runs (2 to 11 atoms): 74 to 374 s each on 8 vCPUs (AMD EPYC, Intel Xeon).", "HSE06-D3(BJ) single point, with a search for lower electronic states (112 atoms): 176 s on 16 vCPUs (AMD EPYC).", "ωB97M-V single point, with a search for lower electronic states (112 atoms): 527 s on 16 vCPUs (AMD EPYC)."]}